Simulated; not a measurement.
{"title": "A matched pair for the selective deposition of HfO₂: Hf(NEtMe)₄, with no inhibitor, on hydroxylated Si and on SiO₂", "precursor": "Hf(NEtMe)₄ [tetrakis(ethylmethylamido)hafnium]", "series": ["Selective deposition: Hf(NEtMe)₄ [tetrakis(ethylmethylamido)hafnium], with no inhibitor, on two surfaces. The first is each member in turn, and the second is amorphous SiO₂ with 4.1 OH per nm²", "Selective deposition: each precursor, with no inhibitor, on two surfaces. The first is Si(100)-(2×1), with one OH and one H on each dimer, and every OH on the same side of the row, and the second is amorphous SiO₂ with 4.1 OH per nm²"], "method": "Plane-wave PAW DFT, on periodic slabs. Learned potentials quenched any glass and proposed the poses and paths, and r²SCAN+rVV10 refined the lowest, so it gives the structures, bond lengths and charges. The other functionals' energies are single points on those structures, with hybrids only where the slab has a gap. A lower pose or path may exist, and only a few sorts of first reaction were searched.", "known_errors": "Such calculations failed our test of whether they predict a measured selectivity. A kinetic rule, which we fixed beforehand, turned their energies into a call of growth on one surface, on the other, or with no selectivity. It was right for 22 of 50 published cases (44%), where always saying “no selectivity” is right for 25. Of the 25 selective cases it got 6 and had 3 backwards, and it called 9 of the other 25 selective. Where all the functionals agreed it was right for 19 of 38. On 24 further cases it got 11, as does that same guess. This tests the slabs, the energies and that rule together, and says nothing of any one energy's accuracy. The simpler comparisons of rates that are given here weren't tested themselves, and neither they nor the methods' agreement should be read as a forecast of whether or where a film grows. Each surface is one small, ideal patch, which is taken to stay as it is. A rate is that of the most reactive site that was found, however scarce, so a face with few such sites can seem as reactive as one with many. Steps, grain boundaries, dirt, later reactions, the precursor's decomposition in the gas and the growth of nuclei are left out, so a ratio of first steps' rates isn't a film's selectivity. This method's transition states missed our check against measurements: r²SCAN+rVV10 put 18 of 19, mostly of small molecules on silicon and metals, lower against the gas than experiments do, and was off by 0.38 eV on average (76% of their mean size, or 3.7 decades in a rate at 250 °C), and rev-vdW-DF2 by 0.30 eV (59%). A second check judged r²SCAN+rVV10's mean errors by pass marks that we fixed beforehand. Its measurements are mostly of small molecules, and its desorptions mostly of weakly bound ones, near 200 K. The 55 free-energy barriers to desorption from metals were 22% off, mostly too high, which passes, but is no better than guessing one value for all (rev-vdW-DF2 was 30% off, mostly too low, and misses). Without Au and Ag r²SCAN+rVV10's error is 32%, which would miss. The 31 on bare oxides and graphite were 18% off, which passes (rev-vdW-DF2 was 29% off, and misses). The 20 prefactors of desorption were 1.5 decades off, mostly too high, which only just passes, but is no better than guessing one value for all. The 16 free-energy barriers to a first reaction on metals were 26% off, mostly too low, which misses (rev-vdW-DF2 was 26% off, mostly too low, and misses). The 14 free-energy barriers to a layer's decomposition on metals were 51% off, mostly too high, which misses, and is no better than guessing one value for all (rev-vdW-DF2 was 50% off, and misses). The worst was four times too high, in a perfect layer that left its fragments no free site, and 3 more layers gave no value. The 10 chances that a precursor reacts at a collision were 4.2 decades off, too high in 8, which misses, and is no better than guessing one value for all (rev-vdW-DF2 was 4.0 decades off, too high in 8, and misses). About half of those references are our estimates from the dose that saturates a face, whereas the calculation is for its best site. The 12 chances that H₂ or CH₄ reacts at a collision with a metal were 1.6 decades off, too high in 12, which passes (rev-vdW-DF2 was 1.0 decades off, too high in 10, and passes). The 43 full layers' densities were 27% off, which misses. On metals the outcome was right for 42 of 43 molecules that react on heating, and 18 of 27 that leave whole, which misses. Another 5 of its slowest cases hadn't ended. No rate was checked for a precursor of Mo, Ru or Hf, on a native oxide, or for any precursor on a layer. The SiO₂ slab isn't in its lowest form. The values here count from the slab as it was prepared, unless they say otherwise.", "definitions": "Energies are electronic ones, in eV, with no zero-point term. A binding energy, a top and a reaction energy count from the surface and the molecule apart, and are negative where they lie lower. A reaction's top is its highest saddle, or what stands in for one, and its products may lie higher still. Its barrier is that top above the whole molecule's bound state, as it's given. No barrier was searched between that state and the gas or a path's start, so the desorption barrier is taken as the binding's size. A reaction's values are those of the site where its path was followed, and its product may lie lower at another. A table of the fastest reaction's rates takes each method's own fastest at each temperature. A star marks what is bound to the surface, and ·H a molecule or ligand that has taken up a hydrogen.", "rates": {"about": "Rates are by transition-state theory, from each named method's energies on r²SCAN+rVV10's structures, with a value for each temperature. The spread is the range of the methods' logarithms. rev-vdW-DF2 and optB88-vdW are close kin, so their agreement shows little. Gases are ideal, with their translation, rigid rotation, symmetry number and spin. Calculated vibrations are r²SCAN+rVV10's harmonic ones, of the whole molecule and of the surface's light atoms that it engages. A small imaginary one counts as real, and any under 50 cm⁻¹ is raised to that. Estimated vibrations come from a rule of ours, which turns a gas's rigid motions into soft vibrations and is fitted to calculated ones, so their prefactors are only typical ones. On 919 calculated states, most of them outside that fit, it misses the free energy's thermal part by 12% on average (about 13-fold in a rate at 280 °C), and by far more with bulky ligands, so it's shifted to match a like calculated state where there is one. Every site is taken to cover 0.2 nm², to match the calculated one, to ignore its neighbours and to trap each molecule that strikes it while it's empty. Desorption follows from that by detailed balance. “At once” marks a constant over kT/h, about 10¹³ s⁻¹, where this theory fails and no spread is given. A reaction's rate is how fast an unreacted site is converted for good, if that were its only reaction. A product can fall back until its by-product leaves, or until a further step uses it up, which is assumed to take a second. Only the time that a site spends unreacted is counted, so a rate can exceed that step's. A reaction with no barrier, whose product lies below the bound molecule, is taken straight from the gas, with no wait as that molecule, so its rate is an upper limit. The rate includes the wait for a molecule, so it can't exceed the collisions, and methods that all reach that limit may still differ on the barrier. Tunnelling, other conformers and a weakly bound molecule's free gliding are left out, so the spread isn't the whole error. These are single steps on an ideal face, and not rates of growth.", "celsius": [150, 250, 350], "pressures_Pa": {"precursor": 10}}, "surfaces": {"hydroxylated Si": {"is": "Si(100)-(2×1), with one OH and one H on each dimer, and every OH on the same side of the row", "slab's_band_edges_from_the_vacuum_eV": {"r²SCAN+rVV10": {"highest_filled": -4.92, "lowest_empty": -3.38}, "HSE06-D3(BJ)": {"highest_filled": -5.22, "lowest_empty": -3.23}}}, "SiO₂": {"is": "amorphous SiO₂ with 4.1 OH per nm²", "note": "This is one patch of 1.5 nm² of one glass, whose sites differ from each other and from other patches'. It has strained small rings, and hollows about 5 Å deep.", "slab's_band_edges_from_the_vacuum_eV": {"r²SCAN+rVV10": {"highest_filled": -8.15, "lowest_empty": -1.93}, "HSE06-D3(BJ)": {"highest_filled": -9.09, "lowest_empty": -1.75}}}}, "precursor_on_the_clean_surfaces": {"hydroxylated Si": {"cell": "1.18 nm², 84 atoms before the gas, 2×2 k-points and 540 eV", "doubts": ["Some of these results are doubtful; see the notes after them."], "whole_molecule": {"held_by": "1 bond between its Hf and the face's O and 2 hydrogen bonds between its N and the face's H", "shortest_distances_Å": {"its Hf to the face's O": 2.43, "its N to the face's H": 1.68}, "its_most_stretched_bond": "Hf–N, by 5%", "binding_energy_eV": {"r²SCAN+rVV10": -1.26, "rev-vdW-DF2": -1.14, "optB88-vdW": -1.5, "HSE06-D3(BJ)": -1.29, "ωB97M-V": -1.34, "spread": "0.36 eV (29%)"}, "vibrations": "calculated", "desorption": {"log10_prefactor_per_second_at_250_C": 22.2, "log10_rate_constant_per_second": {"r²SCAN+rVV10": [8.0, 10.8, 12.6], "rev-vdW-DF2": [9.5, 11.9, "at once"], "optB88-vdW": [5.2, 8.5, 10.6], "HSE06-D3(BJ)": [7.7, 10.5, 12.3], "ωB97M-V": [7.1, 10.0, 11.9], "spread": [4.3, 3.4, null]}}}, "fastest_reaction_by_r²SCAN+rVV10_at_250_C": {"equation": "O–H* + Hf(NEtMe)₄ → O–Hf(NEtMe)₃* + HNEtMe", "doubts": ["Some of these results are doubtful; see the notes after them."], "sort": "exchange of its NEtMe with the face's O–H", "reaction_energy_with_the_by_product_in_the_gas_eV": {"r²SCAN+rVV10": -1.66, "rev-vdW-DF2": -1.6, "optB88-vdW": -1.8, "HSE06-D3(BJ)": -1.81, "ωB97M-V": -1.71, "spread": "0.21 eV (13%)"}, "desorption_barrier_of_the_by_product_eV": {"r²SCAN+rVV10": 0.91, "rev-vdW-DF2": 0.76, "optB88-vdW": 0.95, "HSE06-D3(BJ)": 0.79, "ωB97M-V": 1.02, "spread": "0.26 eV (29%)"}, "vibrations": "calculated", "notes_on_the_results": {"doubts": ["No barrier was found on the path to its product, so its rate is an upper limit.", "On its path the molecule comes near its periodic image, so the values include that contact."]}}, "log10_rate_of_the_fastest_reaction_per_site_per_second": {"r²SCAN+rVV10": [4.1, 4.1, 4.0], "rev-vdW-DF2": [4.1, 4.1, 4.0], "optB88-vdW": [4.1, 4.1, 4.0], "HSE06-D3(BJ)": [4.1, 4.1, 4.0], "ωB97M-V": [4.1, 4.1, 4.0], "spread": [0.0, 0.0, 0.0]}, "other_reactions": [{"equation": "Si–H* + Hf(NEtMe)₄ → Si–Hf(NEtMe)₃* + HNEtMe", "doubts": ["Some of these results are doubtful; see the notes after them."], "r²SCAN+rVV10": {"top_eV": -0.24, "reaction_energy_with_the_by_product_in_the_gas_eV": -0.21}, "notes_on_the_results": {"doubts": ["On its path the molecule comes near its periodic image, so the values include that contact."]}}], "notes_on_the_results": {"doubts": ["The bound molecule comes within 2.7 Å of its periodic image, so its energy includes that contact."]}}, "SiO₂": {"cell": "1.45 nm², 101 atoms before the gas, 1×1 k-points and 540 eV", "whole_molecule": {"held_by": "1 bond between its N and the face's Si, 1 bond between its Hf and the face's O and 1 hydrogen bond between its N and the face's H", "shortest_distances_Å": {"its N to the face's Si": 1.88, "its Hf to the face's O": 2.26, "its N to the face's H": 1.71}, "its_most_stretched_bond": "Hf–N, by 10%", "bader_charge_of_the_bound_molecule_e": 0.15, "binding_energy_eV": {"r²SCAN+rVV10": -1.71, "rev-vdW-DF2": -1.52, "optB88-vdW": -1.96, "HSE06-D3(BJ)": -1.72, "ωB97M-V": -1.78, "spread": "0.44 eV (26%)"}, "vibrations": "calculated", "desorption": {"log10_prefactor_per_second_at_250_C": 22.7, "log10_rate_constant_per_second": {"r²SCAN+rVV10": [4.2, 7.7, 10.1], "rev-vdW-DF2": [6.4, 9.5, 11.6], "optB88-vdW": [1.2, 5.3, 8.1], "HSE06-D3(BJ)": [4.0, 7.6, 10.0], "ωB97M-V": [3.2, 7.0, 9.5], "spread": [5.2, 4.2, 3.5]}}}, "fastest_reaction_by_r²SCAN+rVV10_at_250_C": {"equation": "O–H* + Hf(NEtMe)₄ → O–Hf(NEtMe)₃* + HNEtMe, with further changes of bonds", "doubts": ["Some of these results are doubtful; see the notes after them."], "sort": "exchange of its NEtMe with the face's O–H", "reaction_energy_with_the_by_product_in_the_gas_eV": {"r²SCAN+rVV10": -2.05, "rev-vdW-DF2": -2.0, "optB88-vdW": -2.23, "HSE06-D3(BJ)": -2.17, "ωB97M-V": -2.01, "spread": "0.23 eV (11%)"}, "desorption_barrier_of_the_by_product_eV": {"r²SCAN+rVV10": 1.4, "rev-vdW-DF2": 1.27, "optB88-vdW": 1.49, "HSE06-D3(BJ)": 1.35, "ωB97M-V": 1.51, "spread": "0.24 eV (17%)"}, "vibrations": "calculated", "notes_on_the_results": {"doubts": ["No barrier was found on the path to its product, so its rate is an upper limit.", "Bonds other than its own changed too, and the energies include that."]}}, "log10_rate_of_the_fastest_reaction_per_site_per_second": {"r²SCAN+rVV10": [4.1, 4.1, 4.0], "rev-vdW-DF2": [4.1, 4.1, 4.0], "optB88-vdW": [4.1, 4.1, 4.0], "HSE06-D3(BJ)": [4.1, 4.1, 4.0], "ωB97M-V": [4.1, 4.1, 4.0], "spread": [0.0, 0.0, 0.0]}}}, "comparison": {"about": "These are calculated steps on ideal slabs, and no forecast of whether or where a film grows, even where the methods agree. A rule that we built on such steps called 22 of 50 published cases of selective deposition rightly (44%), where always saying “no selectivity” gets 25. What follows comes from the same states as the rates above. The precursor's uptake is how often an empty site gains it for at least a second. Where the bound molecule stays that long, every collision is assumed to count, less any that a calculated saddle before that state turns back. Otherwise it's the collisions times the chance of its likeliest reaction that leaves its central atom there. It has a range where a product can fall back or carry that atom off, or where the whole molecule, if it ignored its neighbours, would fill most sites but leaves within a second, as the further step that uses that state up takes a second or no time. Where r²SCAN+rVV10 has a by-product leave within that second, its calculated exit is the further step, and gives no range.", "log10_of_the_precursor's_uptake_on_hydroxylated Si_over_that_on_SiO₂": {"r²SCAN+rVV10": [0.0, 0.0, 0.0], "rev-vdW-DF2": [0.0, 0.0, 0.0], "optB88-vdW": [0.0, 0.0, 0.0], "HSE06-D3(BJ)": [0.0, 0.0, 0.0], "ωB97M-V": [0.0, 0.0, 0.0], "spread": [0.0, 0.0, 0.0]}, "at_250_C": "By r²SCAN+rVV10, on hydroxylated Si the precursor is taken up by reacting (O–H* + Hf(NEtMe)₄ → O–Hf(NEtMe)₃* + HNEtMe), at about 10^4 s⁻¹. On hydroxylated Si DFT didn't search for a barrier on the way to that path's start, so the rate may be too high. On SiO₂ the precursor is taken up by reacting (O–H* + Hf(NEtMe)₄ → O–Hf(NEtMe)₃* + HNEtMe, with further changes of bonds), at about 10^4 s⁻¹. On SiO₂ DFT didn't search for a barrier on the way to that path's start, so the rate may be too high. Its calculated uptake is within tenfold on the two by all 5 methods. It's over 1 s⁻¹ on both by all 5 methods."}, "run_times": {"about": "Measured hours of all the calculations that this pair draws on, most of which other records share. A card is a GPU.", "programs": ["dft", "dft", "PET-MAD-S 1.6.0", "dft-python", "simple-dftd3 1.7"], "r²SCAN+rVV10": {"core_hours": 276.39}, "rev-vdW-DF2": {"core_hours": 13.1}, "optB88-vdW": {"core_hours": 7.42}, "HSE06-D3(BJ)": {"core_hours": 27.01, "card_hours": 0.02}, "ωB97M-V": {"core_hours": 279.66, "card_hours": 0.04}, "searches, and other runs": {"core_hours": 213.94, "card_hours": 0.15}}}